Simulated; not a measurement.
{"subject": "A step of wet etching: the Si–Si bond of Si(OSiH₃)(SiH₃)₂–SiH₃, attacked in water by peracetic acid, as an oxidant, with 3 further water molecules", "context": "The cluster is a free molecule that stands for one site of silicon under its native oxide, with no lattice to hold it. The etchant is met in mixtures of HF, H₂O₂ and acetic acid. Clusters and etchants are crossed systematically, so this needn't be a workable etch, and one step's rate isn't a film's etch rate.", "cluster_smiles": "[SiH3]O[Si:1]([SiH3])([SiH3])[SiH3:2]", "etchant_smiles": "[OH:3][O:4]C(C)=O", "numbered_atoms": "1 is the centre, 2 leaves it, and 3 or an atom like it attacks, and parts from 4. Protons on N, O, S and halogens are free to move, so the names are of the starting forms.", "total_charge": 0, "method": {"search": "A learned potential (OrbMol-v2), with a correction for the solvent that we fitted to DFT, searched at random for the complexes, intermediates and saddles, with protons passing directly or by way of the other molecules. It kept only paths on which the named etchant breaks the named bond, though a water may bind the centre too, and which leave the cluster's other bonds whole. So an attack by another of the molecules, on another bond or on a capping group may be faster. Most of that search ran on a quicker network that we taught to copy the potential, which then refined the lowest. All structures are closed shells, so no path by way of radicals, or of the solid's own electrons and holes, was searched.", "structures_and_vibrations": "B3LYP-D4 in PySCF, in a C-PCM continuum of water with SMD's radii (but at least 2 Å for metals), then converged the lowest candidates, followed each saddle downhill to both its ends by relaxations in short steps, and gave the vibrations, by differences of its forces. Its basis is def2-SVP on H to F, and def2-TZVP on heavier atoms without the main groups' f functions, with diffuse functions on N, chalcogens and halogens. Every structure, vibration and energy here is from DFT or beyond. ", "energies": "Final energies are single points by PySCF, in the def2-TZVPD basis with density fitting, in SMD's continuum of water at 25 °C, with SMD18's radii for Br and I and at least 2 Å for each metal. Elements past Kr have def2's scalar-relativistic core potentials, and there is no other relativity, no spin–orbit coupling and no counterpoise correction. The second continuum is C-PCM, with 1.2 times the van der Waals radii (1.32 Å for H, and at least 2.4 Å for metals) and no surface tensions. The values in a vacuum are on the same structures. There most ions with two or more negative charges don't bind their last electrons, which only the basis holds in. CCSD(T) is a composite estimate of its basis limit in a vacuum, with ωB97M-V's solvation energy added: Hartree–Fock in quadruple zeta, MP2's correlation extrapolated from triple and quadruple zeta (both by PySCF), and Psi4's DLPNO-CCSD(T) less its local MP2 in triple zeta, with its normal cut-offs, but for a tight one on pairs and looser ones on triples. The bases are jun-cc-pV(n+d)Z for H, B to F and Al to Cl, cc-pwCVnZ for the d block, and aug-cc-pwCVnZ less its highest diffuse shell for the heavier p block, with core potentials from Cu on. The d block's outer cores and the heavier p block's d shells are correlated, and other cores are frozen. On 14 small reactions of ours, the local approximation was 0.014 eV (0.6% of their mean size) from canonical CCSD(T) on average, and at most 0.04 eV (3%), and bound every complex a little too weakly.", "charges_and_bond_orders": "Charges, Wiberg's bond orders (both in intrinsic atomic orbitals) and frontier levels are ωB97M-V's in SMD. Atoms are numbered by their lines in that point's own structure, and angles are in degrees.", "free_energies": "A free energy adds to each method's energy the zero-point and thermal terms of a rigid rotor and harmonic oscillator, with Grimme's free-rotor entropy for soft modes, at 1 mol/L. Each state is the lowest arrangement that was found for it, with no symmetry number or entropy of conformers, so values are for one bond. Changes of conformer and of hydrogen bonds, the moves of protons away from an intermediate's centre or within the reactants' and products' complexes, and a metal's uptake of water are all taken to be fast.", "barriers_and_rates": "The barrier is the largest rise in free energy along the path, from the separate reactants, their complex, or any intermediate that is reached before that rise's top. B3LYP-D4, with estimated thermal terms, judges which minima off the path are so reached. But where such a minimum seemed deep enough to raise the barrier, and its way in lay within about 30 kJ/mol of that top, ωB97M-V at 25 °C settles it for all methods. Every method's barrier is along the path that is lowest by ωB97M-V, which needn't be its own lowest. Rates are Eyring's, with no tunnelling or recrossing. The continuum is that of pure water at 25 °C at every temperature, which is a rough stand-in for a hot or concentrated bath, and its own entropy is counted in the energy. Bringing molecules together costs a gas's entropy here, so a barrier from the separate reactants probably grows too fast with temperature, by roughly 15 kJ/mol in 100 K, and these rates give no reliable activation energy."}, "known_errors": "These calculations missed their check against measurements, in every method. On 31 measured rates of molecules in water, ωB97M-V's barriers are 13 kJ/mol (17%) off on average, which is over a hundredfold in rate. It orders 49 of 53 clearly different pairs of molecules' rates rightly, but its differences are about as far off as the measured ones are large. Against 19 etch rates of Si, Ge and their compounds, each taken as one site's barrier, it's 27 kJ/mol (30%) off, and orders only 16 of 21 clear pairs rightly, so it doesn't predict selectivities. Its 22 activation energies are 30 kJ/mol (51%) too low on average. No molecule tested an oxidation, fluoride's attack on Si, or any bond of Si or Ge but Si–O, and nothing tested HfO₂, ZrO₂, a low-k film or any III–V compound but AlN. For Si–Si and Si–H bonds, ωB97M-V's barriers are 4 kJ/mol (5%) off on average against five etch rates of silicon, in baths with no oxidant. In our oxidations by peroxides, ωB97M-V is on average 14 kJ/mol (about 12% of the barrier) above CCSD(T) at 100 highest saddles whose O–O is over 1.7 Å, by up to 49, but on average level with it at 292 shorter ones. So a barrier with a long O–O is probably too high, and its choice between two mechanisms with unlike O–O lengths is unreliable. The products' complex is the lowest oxidised form that was found, which may lie further steps beyond the last saddle. In our own tests, three new searches in place of the one, with an earlier and less thorough way of following them up, moved 102 barriers by 4 kJ/mol (6%) on average, 13 of them by over 10, and by at most 26. Converging and vibrating the structures again in a triple-zeta basis on every atom moved 21 smaller cases' barriers by 1.2 kJ/mol (1.4%) on average, and by at most 4. The forces leave out the grid's response. Adding it, on a finer grid, moved 34 structures' free energies by 0.3 kJ/mol on average (0.4% of a typical barrier), and by at most 3.", "separate_reactants": {"about": "The zero of every level is the cluster alone at 1 mol/L, and the etchant together with its waters at 1 mol/L, each in the continuum.", "cluster": {"centre": "Si3", "centre's_charge": 0.5, "centre's_neighbours": [{"atoms": "Si3–Si6", "group": "SiH₃, which leaves", "length_ang": 2.354, "bond_order": 0.96, "charge": 0.36}, {"atoms": "Si3–O2", "group": "O(Si)", "length_ang": 1.665, "bond_order": 0.71, "charge": -1.0, "hydrogen_bonds_accepted": 0, "angle_from_the_leaving_atom": 110}, {"atoms": "Si3–Si4", "group": "SiH₃", "length_ang": 2.354, "bond_order": 0.96, "charge": 0.36, "angle_from_the_leaving_atom": 109}, {"atoms": "Si3–Si5", "group": "SiH₃", "length_ang": 2.349, "bond_order": 0.97, "charge": 0.39, "angle_from_the_leaving_atom": 110}], "highest_filled_eV": -9.349, "lowest_empty_eV": 0.7}, "etchant_with_its_waters": {"molecules": "C₂H₄O₃ + 3 H₂O", "highest_filled_eV": -11.032}}, "mechanism": "oxidation in several steps", "lowest_path_found": [{"point": "the reactants' complex", "molecules": "Si₅H₁₂O + C₂H₄O₃ + 3 H₂O", "free_energy_at_25_C_kJ_per_mol": {"ωB97M-V": 25.1, "PBE0-D3(BJ)": 23.7, "r²SCAN-D4": 26.2, "LC-ωPBE-D3(BJ)": 23.3, "ωB97M-V in C-PCM": 34.5}, "energy_without_thermal_terms_by_ωB97M-V_kJ_per_mol": -35.3, "centre": "Si3", "centre's_charge": 0.46, "centre's_neighbours": [{"atoms": "Si3–Si6", "group": "SiH₃, which leaves", "length_ang": 2.35, "bond_order": 0.97, "charge": 0.39}, {"atoms": "Si3–O2", "group": "O(Si)", "length_ang": 1.682, "bond_order": 0.7, "charge": -0.99, "hydrogen_bonds_accepted": 1, "angle_from_the_leaving_atom": 110}, {"atoms": "Si3–Si4", "group": "SiH₃", "length_ang": 2.352, "bond_order": 0.96, "charge": 0.38, "angle_from_the_leaving_atom": 109}, {"atoms": "Si3–Si5", "group": "SiH₃", "length_ang": 2.355, "bond_order": 0.96, "charge": 0.37, "angle_from_the_leaving_atom": 109}]}, {"point": "saddle 1", "what": "Between the two ends of its descents, Si3–O7 forms, H27 moves from O7 to O14 and H35 moves from O14 to O13.", "unstable_mode_per_cm": "184i", "that_mode_mostly_changes": ["O14–H35", "O13–H35"], "free_energy_at_25_C_kJ_per_mol": {"ωB97M-V": 68.9, "PBE0-D3(BJ)": 71.1, "r²SCAN-D4": 60.9, "LC-ωPBE-D3(BJ)": 71.8, "ωB97M-V in C-PCM": 81.3}, "energy_without_thermal_terms_by_ωB97M-V_kJ_per_mol": 11.5, "note": "By ωB97M-V, with the thermal terms, it lies under a neighbouring minimum, and so is no barrier from that side.", "centre": "Si3", "centre's_charge": 0.52, "centre's_neighbours": [{"atoms": "Si3–Si6", "group": "SiH₃, which leaves", "length_ang": 2.35, "bond_order": 0.95, "charge": 0.38}, {"atoms": "Si3–O2", "group": "O(Si)", "length_ang": 1.752, "bond_order": 0.55, "charge": -1.04, "hydrogen_bonds_accepted": 0, "angle_from_the_leaving_atom": 92}, {"atoms": "Si3–Si4", "group": "SiH₃", "length_ang": 2.349, "bond_order": 0.95, "charge": 0.37, "angle_from_the_leaving_atom": 117}, {"atoms": "Si3–Si5", "group": "SiH₃", "length_ang": 2.354, "bond_order": 0.95, "charge": 0.37, "angle_from_the_leaving_atom": 119}, {"atoms": "Si3–O7", "group": "O(O)", "length_ang": 2.191, "bond_order": 0.25, "charge": -0.52, "hydrogen_bonds_accepted": 1, "angle_from_the_leaving_atom": 82}], "other_changing_bonds": [{"atoms": "O7–H27", "length_ang": 1.55, "bond_order": 0.18}, {"atoms": "O13–H35", "length_ang": 1.127, "bond_order": 0.5}, {"atoms": "O14–H27", "length_ang": 1.024, "bond_order": 0.67}, {"atoms": "O14–H35", "length_ang": 1.309, "bond_order": 0.33}]}, {"point": "intermediate 1", "what": "an adduct", "molecules": "Si₅C₂H₁₅O₄⁻ + H₃O⁺ + 2 H₂O", "free_energy_at_25_C_kJ_per_mol": {"ωB97M-V": 69.0, "PBE0-D3(BJ)": 71.0, "r²SCAN-D4": 62.4, "LC-ωPBE-D3(BJ)": 72.3, "ωB97M-V in C-PCM": 84.6}, "energy_without_thermal_terms_by_ωB97M-V_kJ_per_mol": 6.4, "centre": "Si3", "centre's_charge": 0.54, "centre's_neighbours": [{"atoms": "Si3–Si6", "group": "SiH₃, which leaves", "length_ang": 2.354, "bond_order": 0.95, "charge": 0.36}, {"atoms": "Si3–O2", "group": "O(Si)", "length_ang": 1.771, "bond_order": 0.52, "charge": -1.04, "hydrogen_bonds_accepted": 0, "angle_from_the_leaving_atom": 96}, {"atoms": "Si3–Si4", "group": "SiH₃", "length_ang": 2.347, "bond_order": 0.96, "charge": 0.38, "angle_from_the_leaving_atom": 120}, {"atoms": "Si3–Si5", "group": "SiH₃", "length_ang": 2.365, "bond_order": 0.93, "charge": 0.36, "angle_from_the_leaving_atom": 121}, {"atoms": "Si3–O7", "group": "O(O)", "length_ang": 2.075, "bond_order": 0.31, "charge": -0.52, "hydrogen_bonds_accepted": 1, "angle_from_the_leaving_atom": 87}]}, {"point": "saddle 2", "what": "Between the two ends of its descents, Si6–O7 forms, Si3–Si6 breaks, O7–O8 breaks and H27 moves from O14 to O8.", "unstable_mode_per_cm": "426i", "that_mode_mostly_changes": ["O7–O8", "Si6–O7", "Si3–O7"], "free_energy_at_25_C_kJ_per_mol": {"ωB97M-V": 96.4, "PBE0-D3(BJ)": 88.6, "r²SCAN-D4": 60.7, "LC-ωPBE-D3(BJ)": 114.2, "ωB97M-V in C-PCM": 115.3}, "energy_without_thermal_terms_by_ωB97M-V_kJ_per_mol": 35.3, "centre": "Si3", "centre's_charge": 0.72, "centre's_neighbours": [{"atoms": "Si3–Si6", "group": "SiH₃, which leaves", "length_ang": 2.423, "bond_order": 0.78, "charge": 0.33}, {"atoms": "Si3–O2", "group": "O(Si)", "length_ang": 1.714, "bond_order": 0.61, "charge": -0.99, "hydrogen_bonds_accepted": 1, "angle_from_the_leaving_atom": 131}, {"atoms": "Si3–Si4", "group": "SiH₃", "length_ang": 2.434, "bond_order": 0.8, "charge": 0.23, "angle_from_the_leaving_atom": 90}, {"atoms": "Si3–Si5", "group": "SiH₃", "length_ang": 2.351, "bond_order": 0.93, "charge": 0.33, "angle_from_the_leaving_atom": 113}, {"atoms": "Si3–O7", "group": "O(O)", "length_ang": 1.816, "bond_order": 0.47, "charge": -0.52, "hydrogen_bonds_accepted": 1, "angle_from_the_leaving_atom": 76}], "other_changing_bonds": [{"atoms": "Si6–O7", "length_ang": 2.641, "bond_order": 0.12}, {"atoms": "O7–O8", "length_ang": 1.59, "bond_order": 0.79}]}, {"point": "the products' complex", "molecules": "Si₅H₁₂O₂ + C₂H₄O₂ + 3 H₂O", "free_energy_at_25_C_kJ_per_mol": {"ωB97M-V": -498.7, "PBE0-D3(BJ)": -471.1, "r²SCAN-D4": -479.0, "LC-ωPBE-D3(BJ)": -490.5, "ωB97M-V in C-PCM": -489.7}, "energy_without_thermal_terms_by_ωB97M-V_kJ_per_mol": -566.4, "centre": "Si3", "centre's_charge": 1.05, "centre's_neighbours": [{"atoms": "Si3–Si6", "group": "SiH₃(O), which leaves", "length_ang": 3.124, "bond_order": 0, "charge": 1.02}, {"atoms": "Si3–O2", "group": "O(Si)", "length_ang": 1.639, "bond_order": 0.74, "charge": -1.0, "hydrogen_bonds_accepted": 0}, {"atoms": "Si3–Si4", "group": "SiH₃", "length_ang": 2.355, "bond_order": 0.93, "charge": 0.33}, {"atoms": "Si3–Si5", "group": "SiH₃", "length_ang": 2.355, "bond_order": 0.93, "charge": 0.33}, {"atoms": "Si3–O7", "group": "O(Si)", "length_ang": 1.662, "bond_order": 0.7, "charge": -0.99, "hydrogen_bonds_accepted": 1}]}], "barrier": {"at_25_C_kJ_per_mol": {"ωB97M-V": 96.4, "PBE0-D3(BJ)": 88.6, "r²SCAN-D4": 62.4, "LC-ωPBE-D3(BJ)": 114.2, "ωB97M-V in C-PCM": 115.3}, "range_over_the_methods_kJ_per_mol": 52.9, "that_range_as_percent_of_ωB97M-V's_barrier": 55, "by_ωB97M-V_it_runs": "from the separate reactants to saddle 2", "its_parts_by_ωB97M-V_kJ_per_mol": {"energy_in_a_vacuum": 90.9, "the_continuum": -55.5, "zero_point_energy": 2.6, "thermal_enthalpy": -0.8, "minus_T_times_entropy": 59.3}, "the_same_rise_by_the_structures'_B3LYP-D4_kJ_per_mol": 88.7}, "rates": [{"celsius": 25, "barrier_by_ωB97M-V_kJ_per_mol": 96.4, "log10_of_the_rate_per_second_with_1_mol_per_L_of_etchant": {"ωB97M-V": -4.1, "PBE0-D3(BJ)": -2.7, "r²SCAN-D4": 1.9, "LC-ωPBE-D3(BJ)": -7.2, "ωB97M-V in C-PCM": -7.4}, "log10_of_the_dilute_rate_constant_from_the_separate_reactants_by_ωB97M-V_L_per_mol_s": -4.1}, {"celsius": 80, "barrier_by_ωB97M-V_kJ_per_mol": 107.4, "log10_of_the_rate_per_second_with_1_mol_per_L_of_etchant": {"ωB97M-V": -3.0, "PBE0-D3(BJ)": -1.9, "r²SCAN-D4": 2.0, "LC-ωPBE-D3(BJ)": -5.7, "ωB97M-V in C-PCM": -5.8}}], "net_reaction": {"about": "That bond's reaction with the neutral reagent, between separate molecules in the continuum with no explicit water, each at 1 mol/L but for water, which is pure. The path's own products may differ from these, as by taking up water. Against eight measured equilibria, ωB97M-V's net reactions are 28 kJ/mol (109%) too favourable for the four in which HF replaces a borate's OH, and 6 (47%) off on average for the rest.", "smiles": "CC(=O)OO + [SiH3]O[Si]([SiH3])([SiH3])[SiH3] >> CC(=O)O + [SiH3]O[Si]([SiH3])([SiH3])O[SiH3]", "free_energy_at_25_C_kJ_per_mol": {"ωB97M-V": -520.6, "PBE0-D3(BJ)": -490.6, "r²SCAN-D4": -497.4, "LC-ωPBE-D3(BJ)": -510.1, "CCSD(T)": -526.3, "ωB97M-V in C-PCM": -520.8}, "energy_without_thermal_terms_by_ωB97M-V_kJ_per_mol": -526.9}, "starts_in_the_search": 7261, "series": ["Si–SiH₃, with SiH₃ or OSiH₃ on the centre, in which what changes is the number of OSiH₃ groups on the centre", "Si(OSiH₃)(SiH₃)₂–SiH₃ with each etchant"], "structures_ang": {"the separate cluster": ["Si -1.053 0.583 2.616", "O -0.591 -0.292 1.300", "Si 0.070 -0.234 -0.226", "Si 2.271 0.591 -0.116", "Si 0.070 -2.420 -1.088", "Si -1.213 1.175 -1.609", "H 0.110 1.326 3.163", "H -1.571 -0.360 3.632", "H -2.113 1.548 2.233", "H 2.855 0.616 -1.483", "H 2.290 1.974 0.434", "H 3.120 -0.270 0.751", "H -1.315 -2.955 -1.170", "H 0.876 -3.326 -0.227", "H 0.660 -2.408 -2.453", "H -2.615 0.690 -1.710", "H -0.616 1.198 -2.971", "H -1.234 2.564 -1.076"], "the reactants' complex": ["Si -2.277 -0.755 1.634", "O -0.709 -0.584 1.108", "Si 0.610 -1.608 0.912", "Si 1.768 -1.705 2.957", "Si -0.115 -3.764 0.300", "Si 2.045 -0.784 -0.757", "O -1.831 2.728 -0.750", "O -2.242 1.403 -1.092", "C -1.456 0.819 -2.022", "C -1.969 -0.544 -2.371", "O -0.467 1.343 -2.494", "O 1.044 3.652 -2.030", "O 2.050 3.350 0.489", "O -0.300 2.237 1.290", "H -2.841 0.597 1.816", "H -2.280 -1.490 2.922", "H -3.054 -1.521 0.633", "H 2.928 -2.626 2.830", "H 2.267 -0.355 3.335", "H 0.879 -2.199 4.041", "H 1.065 -4.668 0.273", "H -1.100 -4.287 1.284", "H -0.748 -3.756 -1.045", "H 1.473 -0.961 -2.114", "H 3.303 -1.573 -0.665", "H 2.363 0.650 -0.542", "H -1.234 2.565 0.063", "H -2.105 -0.593 -3.461", "H -2.910 -0.775 -1.859", "H -1.201 -1.281 -2.090", "H 0.448 2.881 -2.160", "H 1.686 3.596 -2.754", "H 1.776 3.465 -0.456", "H 2.780 2.713 0.462", "H -0.252 1.262 1.261", "H 0.603 2.569 1.052"], "saddle 1": ["Si -2.392 -0.009 4.131", "O -1.729 -0.699 2.813", "Si -0.920 -0.278 1.316", "Si 1.024 0.682 2.219", "Si -2.591 1.093 0.383", "Si -0.776 -2.531 0.664", "O 0.113 0.023 -0.593", "O 0.197 1.417 -0.944", "C 1.428 1.830 -1.244", "C 1.456 3.298 -1.546", "O 2.409 1.101 -1.255", "O 2.756 -1.610 -1.274", "O 1.318 -2.369 -3.239", "O -0.616 -0.943 -2.859", "H -1.608 -0.340 5.350", "H -2.437 1.474 3.996", "H -3.781 -0.503 4.326", "H 2.184 -0.240 2.060", "H 1.411 1.980 1.606", "H 0.863 0.929 3.682", "H -3.877 0.889 1.112", "H -2.279 2.546 0.484", "H -2.842 0.792 -1.053", "H -0.114 -3.299 1.757", "H -2.151 -3.089 0.520", "H -0.044 -2.829 -0.593", "H -0.403 -0.564 -1.932", "H 2.002 3.457 -2.488", "H 0.447 3.724 -1.613", "H 2.013 3.799 -0.739", "H 3.713 -1.667 -1.423", "H 2.559 -0.645 -1.187", "H 1.959 -2.092 -2.476", "H 1.747 -2.134 -4.080", "H 0.396 -1.734 -3.112", "H -1.433 -1.459 -2.767"], "intermediate 1": ["Si -2.533 -0.991 3.727", "O -1.263 -0.299 2.980", "Si -0.600 -0.010 1.364", "Si 1.282 1.045 2.287", "Si -0.379 -2.274 0.718", "Si -2.411 1.283 0.595", "O 0.236 0.238 -0.519", "O 0.418 1.646 -0.772", "C 1.561 1.946 -1.391", "C 1.710 3.427 -1.572", "O 2.383 1.117 -1.750", "O 2.664 -1.582 -1.760", "O 0.793 -2.338 -3.265", "O -0.845 -0.552 -2.772", "H -2.063 -1.951 4.762", "H -3.371 0.038 4.402", "H -3.400 -1.733 2.771", "H 1.881 0.158 3.327", "H 2.373 1.395 1.339", "H 0.890 2.302 2.989", "H -0.963 -3.164 1.761", "H -1.044 -2.615 -0.570", "H 1.054 -2.665 0.577", "H -2.211 2.732 0.888", "H -2.673 1.166 -0.865", "H -3.666 0.891 1.302", "H -0.509 -0.232 -1.876", "H 2.005 3.629 -2.612", "H 0.788 3.966 -1.323", "H 2.524 3.768 -0.913", "H 2.551 -1.967 -0.876", "H 2.494 -0.612 -1.650", "H 0.458 -3.205 -2.973", "H 1.590 -2.077 -2.630", "H 0.025 -1.607 -3.080", "H -1.747 -0.874 -2.619"], "saddle 2": ["Si 2.332 0.711 0.511", "O 0.830 0.495 1.157", "Si -0.773 1.025 0.860", "Si -0.820 1.911 3.126", "Si -0.949 3.050 -0.321", "Si -2.909 -0.052 1.245", "O -0.965 -0.114 -0.541", "O 0.249 -0.053 -1.567", "C -0.129 -0.292 -2.815", "C 1.039 -0.186 -3.765", "O -1.270 -0.558 -3.157", "O 1.570 -3.011 -1.654", "O 0.642 -2.084 2.270", "O -0.367 -2.614 -0.024", "H 2.322 1.807 -0.486", "H 3.258 1.069 1.615", "H 2.819 -0.542 -0.114", "H -0.535 0.847 4.138", "H 0.249 2.942 3.319", "H -2.091 2.561 3.572", "H -0.995 2.909 -1.804", "H 0.181 3.967 0.004", "H -2.199 3.743 0.104", "H -3.598 -0.901 0.235", "H -3.820 1.087 1.556", "H -2.787 -0.869 2.487", "H -0.691 -1.678 -0.244", "H 0.882 0.704 -4.395", "H 1.044 -1.073 -4.415", "H 1.997 -0.096 -3.239", "H 0.017 -2.143 3.009", "H 2.210 -2.288 -1.539", "H 0.747 -1.123 2.090", "H 0.025 -2.524 0.923", "H 2.071 -3.823 -1.477", "H 0.414 -2.804 -0.664"], "the products' complex": ["Si -1.145 2.508 0.843", "O -0.581 0.968 0.997", "Si 0.492 -0.071 1.674", "Si -0.674 -1.950 2.484", "Si 1.753 1.052 3.315", "Si 2.235 -1.882 -0.181", "O 1.557 -0.517 0.478", "O -1.967 0.722 -1.789", "C -2.003 -0.510 -1.324", "C -3.223 -0.813 -0.505", "O -1.111 -1.333 -1.533", "O 0.196 1.390 -3.045", "O 0.461 -1.249 -3.816", "O 2.193 1.744 -1.179", "H -0.664 3.308 1.998", "H -2.624 2.475 0.844", "H -0.644 3.113 -0.410", "H 0.276 -2.876 3.157", "H -1.379 -2.685 1.405", "H -1.670 -1.486 3.486", "H 0.885 1.521 4.428", "H 2.436 2.229 2.713", "H 2.783 0.133 3.870", "H 3.524 -2.158 0.495", "H 1.315 -3.027 0.012", "H 2.465 -1.626 -1.618", "H 2.015 1.025 -0.541", "H -4.124 -0.430 -1.006", "H -3.309 -1.890 -0.324", "H -3.135 -0.288 0.460", "H 0.448 0.533 -3.459", "H -1.093 0.946 -2.277", "H -0.055 -1.358 -2.984", "H 1.325 -1.645 -3.628", "H 2.134 2.560 -0.658", "H 0.907 1.569 -2.381"]}, "run_times": ["search by a learned potential (OrbMol-v2) plus a model of solvation (36 atoms): 1,022 s on 32 vCPUs (Intel Xeon).", "convergence of saddles, with the descents to their ends, by B3LYP-D4 in C-PCM water, in PySCF, 3 runs (36 atoms): 1,920 to 4,639 s each on 16 vCPUs (AMD EPYC, Intel Xeon).", "relaxation of the lowest candidates by B3LYP-D4 in C-PCM water, in PySCF, 3 runs (36 atoms): 982 to 1,410 s each on 16 vCPUs (Intel Xeon).", "vibrations by B3LYP-D4 in C-PCM water, in PySCF, 5 runs (36 atoms): 1,593 to 1,865 s each on 32 vCPUs (AMD EPYC, Intel Xeon).", "def2-TZVPD single points in PySCF, in four functionals in SMD water, and in ωB97M-V also in C-PCM and a vacuum, 6 runs (36 atoms): 916 to 1,354 s each on 8 vCPUs (AMD EPYC).", "search by a learned potential (OrbMol-v2) plus a model of solvation, 3 runs (18 to 19 atoms): 233 to 634 s each on 16 vCPUs (AMD EPYC).", "relaxation of the lowest candidates by B3LYP-D4 in C-PCM water, in PySCF, 2 runs (18 to 19 atoms): 213 to 238 s each on 8 vCPUs (AMD EPYC, Intel Xeon).", "vibrations by B3LYP-D4 in C-PCM water, in PySCF, 3 runs (18 to 19 atoms): 214 to 291 s each on 16 vCPUs (AMD EPYC).", "relaxation of the lowest candidates by B3LYP-D4 in C-PCM water, in PySCF, 3 runs (8 to 18 atoms): 30 to 246 s each on 4 vCPUs (AMD EPYC).", "search by a learned potential (OrbMol-v2) plus a model of solvation, 2 runs (8 to 9 atoms): 22 to 279 s each on 4 vCPUs (AMD EPYC).", "vibrations by B3LYP-D4 in C-PCM water, in PySCF, 2 runs (8 to 9 atoms): 50 to 58 s each on 4 vCPUs (AMD EPYC).", "def2-TZVPD single points in PySCF, in four functionals in SMD water, and in ωB97M-V also in C-PCM and a vacuum, 5 runs (8 to 19 atoms): 44 to 325 s each on 4 vCPUs (AMD EPYC, Intel Xeon)."]}